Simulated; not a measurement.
{"reaction": "[Sr(H₂O)₉]²⁺ + HPO₄²⁻ ⇌ [Sr(HPO₄)(H₂O)₇] + 2 H₂O", "what": "Binding of HPO₄²⁻, to give Sr(II) with 1 × phosphate, at a net charge of 0", "ligand": {"name": "phosphate", "as_a_neutral_molecule": "H₃PO₄", "SMILES_without_its_movable_protons,_and_with_its_donors_numbered": "[O-:1]P([O-:2])([O-:3])=[O:4]"}, "about": "An equilibrium in water at 25 °C and infinite dilution, of the sort that decides what wet etches, cleans and polishes dissolve and keep in solution. A complex here has one central atom, and is given in its lowest form found, with whatever number of bound waters that has. Ions and ligands are crossed to fill series, so many of these species would really precipitate, polymerise or react further, or form too slowly to be seen, and none of that is considered.", "series": ["Binding of HPO₄²⁻, to give M(II) with 1 × phosphate, at a net charge of 0", "Binding of L, with a charge of −2, to give Sr(II) with 1 × L, at a net charge of 0", "Binding of HPO₄²⁻, to give Sr(II) with n × phosphate, at a net charge of +2 − 2n"], "method": {"solvent": "There are two models of the water, both inside a continuum. The fuller one gives each solute 12 explicit outer waters, beyond any that are bound to its centre. The other has no outer waters. The continuum has no hydrogen bonds, and hydrates small or highly charged ions too weakly, so without outer waters a reaction that neutralises charge is often too favourable by many powers of ten.", "structures": "The learned potential OrbMol-v2, with a cheap continuum and corrections from DFT, searched the number of bound waters, the donors, the protons' places, the shape and the conformation. The lowest forms were then relaxed in B3LYP-D4 by PySCF, in C-PCM water with SMD's radii, with def2-SVP on H to F, def2-TZVP on heavier atoms (less the main groups' f functions), and diffuse functions on N, chalcogens and halogens. They were ranked by their free energy in ωB97M-V, the main method, less 8 kJ/mol for each bound water, which is our estimate of its gain from outer waters. The lowest was given outer waters, as were any close second and any likely form with one or two more bound waters, which may last only among outer ones. The lowest of those was then taken, by that method and the potential's vibrations, or by DFT's own where those were in doubt. It's used in every method. The model with no outer waters uses the form from which that cluster was begun, which needn't be its own lowest. Except under its clusters, a species is described below as it is with no outer waters.", "outer_waters": "The learned potential searched about 250 arrangements of the outer waters on that form, and B3LYP-D4 relaxed the whole of the likeliest cluster in which the solute keeps its protons and ligands. Its vibrations are from one-sided differences of DFT's forces, less the potential's estimate of their anharmonic error. A solute X has the chemical potential of X(H₂O)₁₂, less that of (H₂O)₁₂ at a twelfth of the liquid's concentration. One minimum so stands for the liquid's many arrangements. Bound waters may come off as it relaxes, which leaves more than 12 outer ones, and those further ones are subtracted at water's own chemical potential. The solute's conformation isn't searched again among the waters, so it may keep an inner hydrogen bond that they would really open. A free ligand, or an ion with only water's ligands, usually has the mean of two or three independent searches. Any CCSD(T) value with outer waters is ωB97M-V's, plus what CCSD(T) changes in the reaction without them, in which each proton is for this counted as H₃O⁺ less H₂O. There is none if a species has another form among the waters.", "free_energies": "All methods share the terms for nuclear motion: a rigid rotor with B3LYP-D4's unscaled harmonic vibrations, from differences of its forces, with Grimme's free-rotor entropy for modes under about 100 cm⁻¹. Small imaginary wavenumbers, which waters' nearly free turns often give, count as real. The terms include the spin's multiplicity and the symmetry number, which for a complex and its clusters is that of its donors on the nearest ideal polyhedron, halved if it's chiral and its ligand isn't. A linear complex has the whole molecule's, if that is larger. Other forms, conformers and orbital degeneracy aren't counted. Solutes are at 1 mol/L, and water is the pure liquid.", "energies": "Final energies are single points by PySCF, in the def2-TZVPD basis with density fitting, in SMD's continuum of water at 25 °C, with SMD18's radii for Br and I and at least 2 Å for each metal. Elements past Kr have def2's scalar-relativistic core potentials, and there is no other relativity, no spin–orbit coupling and no counterpoise correction. The second continuum is C-PCM, with 1.2 times the van der Waals radii (1.32 Å for H, and at least 2.4 Å for metals) and no surface tensions. The values in a vacuum are on the same structures. There most ions with two or more negative charges don't bind their last electrons, which only the basis holds in.", "water": "With outer waters, a water molecule's chemical potential is the step from (H₂O)₁₂ to (H₂O)₁₃, by the means of about 16 searches of each. Without them, it's that of one molecule in the continuum, at 55.34 mol/L.", "properties": "Charges, spins and Wiberg's bond orders are of ωB97M-V's orbitals in SMD, in intrinsic atomic orbitals that are built on the free atoms' Hartree–Fock orbitals. The frontier levels are that calculation's too, where the lowest empty one is often a diffuse state, and the dipole is about the centre of mass.", "tests": "Of 464 species that were searched again with twice the starts, 13 came out over 14 kJ/mol lower with outer waters, which is 2.5 powers of ten in a constant, and 13 as much higher. The largest fall was 25 kJ/mol. Of 925 searches of outer waters on ions that had several, 1 ended over 25 kJ/mol above their middle one, or the lower of two. Such a stray is left out, but wouldn't be noticed in a complex with a ligand, which nearly always has only one. In 189 reactions with no outer waters, ωB97M-V/def2-QZVPPD was 2.9 kJ/mol from the main method on average (4.2% of their free energies' mean size). In 189 reactions with no outer waters, ωB97M-V by Psi4 was 0.9 kJ/mol from the main method on average (1.3% of their free energies' mean size).", "runs": "The runs below include those on rival forms, whose warnings needn't apply to the forms that are used."}, "results": [{"model": "with 12 outer waters", "equation": "[Sr(H₂O)₉]²⁺ + HPO₄²⁻ ⇌ [Sr(HPO₄)(H₂O)₇] + 2 H₂O", "known_error": "Against 553 binding constants that were measured, or follow from measured constants, ωB97M-V's values with 12 outer waters were 2.5 powers of ten off on average (50% of their mean size), with a mean error of +1.8. The other methods' average misses were: PBE0-D3(BJ) 3.3, r²SCAN-D4 2.9, CCSD(T) 2.5 (on 131). Between like-charged cases that differ only in the ion or the ligand, the 2741 changes were off by 67% of their measured mean size, and 92% of the 1754 of a power of ten or more had the right sign. Within one oxidation state, the 2708 changes were off by 67% of their measured mean size, and 92% of the 1736 of a power of ten or more had the right sign. The check of ωB97M-V, whose marks were 2 powers of ten, 50% and 85%, was missed. For the 270 with a ligand that we class, like this one, as binding by one donor, the mean error was +0.3, with a standard deviation of 1.9. For the 77 with this case's charges, the mean error was +2.1, with a standard deviation of 2.1. For the 11 with this ion, the mean error was +0.3, with a standard deviation of 3.9. For the 30 with this ligand, the mean error was −0.5, with a standard deviation of 2.0.", "scatter": "Independent searches of one solute's outer waters scatter by about 6 kJ/mol, which here is a standard deviation of about 1.4 in the value.", "log₁₀ K of binding": {"ωB97M-V": -1.2, "PBE0-D3(BJ)": 1.6, "r²SCAN-D4": -0.4}, "agreement": "The 3 methods differ in sign, and span 2.8, or 233% of ωB97M-V's value. They share the structures and the model of the water, whose errors aren't in that spread."}, {"model": "with no outer waters", "equation": "[Sr(H₂O)₉]²⁺ + HPO₄²⁻ ⇌ [Sr(HPO₄)(H₂O)₇] + 2 H₂O", "known_error": "Against 553 binding constants that were measured, or follow from measured constants, ωB97M-V's values with no outer waters were 9.3 powers of ten off on average (185% of their mean size), with a mean error of +9.3. The other methods' average misses were: PBE0-D3(BJ) 10.0, r²SCAN-D4 10.1, LC-ωPBE-D3(BJ) 10.4, CCSD(T) 9.1 (on 188). Between like-charged cases that differ only in the ion or the ligand, the 2741 changes were off by 121% of their measured mean size, and 93% of the 1754 of a power of ten or more had the right sign. Within one oxidation state, the 2708 changes were off by 120% of their measured mean size, and 93% of the 1736 of a power of ten or more had the right sign. The check of ωB97M-V, whose marks were 2 powers of ten, 50% and 85%, was missed. For the 270 with a ligand that we class, like this one, as binding by one donor, the mean error was +6.9, with a standard deviation of 5.1. For the 77 with this case's charges, the mean error was +10.2, with a standard deviation of 3.4. For the 11 with this ion, the mean error was +4.6, with a standard deviation of 4.9. For the 30 with this ligand, the mean error was +6.5, with a standard deviation of 3.8.", "log₁₀ K of binding": {"ωB97M-V": 7.7, "PBE0-D3(BJ)": 9.4, "r²SCAN-D4": 9.1, "LC-ωPBE-D3(BJ)": 8.7}, "agreement": "The 4 methods agree in sign, and span 1.7, or 22% of ωB97M-V's value. They share the structures and the model of the water, whose errors aren't in that spread.", "in_another_continuum": {"ωB97M-V in C-PCM": 14.2}}], "free_energy's_parts_kJ_per_mol": {"ωB97M-V energy in a vacuum": -1522.5, "ωB97M-V SMD solvation": 1454.8, "B3LYP-D4 nuclear motion, with spin and symmetry": 23.7, "total with no outer waters": -44.0, "ωB97M-V change to the model with outer waters": 50.7, "total with 12 outer waters": 6.7}, "species": [{"species": "[Sr(H₂O)₉]²⁺", "spin": "singlet", "coordination_number": 9, "shape": "tricapped trigonal prismatic", "bonds_to_the_centre": [{"donor": "H₂O", "B3LYP-D4_lengths_Å": [2.649, 2.651, 2.651, 2.652, 2.655, 2.657, 2.689, 2.695, 2.705], "ωB97M-V_bond_orders": [0.05, 0.05, 0.05, 0.05, 0.05, 0.05, 0.04, 0.04, 0.04]}], "ωB97M-V_charges_e": {"Sr": 1.78, "H₂O, on average": 0.02}, "most_positive_proton": {"on": "O", "ωB97M-V_charge_e": 0.421, "B3LYP-D4_bond_length_Å": 0.969}, "ωB97M-V_levels_eV": {"highest filled": -11.911, "lowest empty": 0.243}, "ωB97M-V_dipole_D": 2.16, "ωB97M-V_SMD_solvation_energy_kJ_per_mol": -810.6, "B3LYP-D4_zero_point_energy_kJ_per_mol": 547.8, "B3LYP-D4_symmetric_stretch_of_the_bonds_to_the_centre_cm⁻¹": 219, "symmetry_number": 6, "searched": {"relaxations by the learned potential": 264, "constitutions ranked by DFT": 10, "forms that DFT began to relax": 6}, "other_forms": [{"form": "[Sr(H₂O)₈]²⁺", "spin": "singlet", "shape": "square antiprismatic", "donors": {"H₂O": 8}, "free_energy_above_it_with_no_outer_waters_kJ_per_mol": {"ωB97M-V": 1.1, "PBE0-D3(BJ)": -2.7, "r²SCAN-D4": 2.9, "LC-ωPBE-D3(BJ)": -4.3}}, {"form": "[Sr(H₂O)₇]²⁺", "spin": "singlet", "shape": "capped trigonal prismatic", "donors": {"H₂O": 7}, "free_energy_above_it_with_no_outer_waters_kJ_per_mol": {"ωB97M-V": 0.8, "PBE0-D3(BJ)": -6.0, "r²SCAN-D4": 3.9, "LC-ωPBE-D3(BJ)": -8.9}}], "forms_compared_with_outer_waters": {"about": "Each is from its own search, and as DFT left it. Their free energies are by ωB97M-V and the learned potential's vibrations, and are unsure by about 10 kJ/mol. ", "forms": [{"form": "[Sr(H₂O)₉]²⁺", "spin": "singlet", "shape": "capped square antiprismatic", "donors": {"H₂O": 9}, "free_energy_kJ_per_mol": 0}, {"form": "[Sr(H₂O)₇]²⁺", "spin": "singlet", "shape": "capped trigonal prismatic", "donors": {"H₂O": 7}, "free_energy_kJ_per_mol": 7}]}, "its_clusters_with_outer_waters": [{"hydrogen_bonds_given_to_the_outer_waters": 16, "hydrogen_bonds_taken_from_them": 8, "ωB97M-V_charge_on_them_e": 0.35, "B3LYP-D4_bonds_to_the_centre_Å": {"H₂O": [2.667, 2.672, 2.692, 2.709, 2.725, 2.726, 2.738, 2.742, 2.793]}, "ωB97M-V_chemical_potential_less_that_with_no_outer_waters_kJ_per_mol": 20.3}, {"hydrogen_bonds_given_to_the_outer_waters": 15, "hydrogen_bonds_taken_from_them": 6, "ωB97M-V_charge_on_them_e": 0.44, "B3LYP-D4_bonds_to_the_centre_Å": {"H₂O": [2.648, 2.669, 2.695, 2.701, 2.701, 2.717, 2.749, 2.789, 2.792]}, "ωB97M-V_chemical_potential_less_that_with_no_outer_waters_kJ_per_mol": 24.8}]}, {"species": "HPO₄²⁻", "spin": "singlet", "the_ligands'_movable_protons_are_on": {"phosphoryl O": 1}, "most_positive_proton": {"on": "O", "ωB97M-V_charge_e": 0.405, "B3LYP-D4_bond_length_Å": 0.97}, "ωB97M-V_most_negative_donor's_charge_e": -1.22, "ωB97M-V_levels_eV": {"highest filled": -8.876, "lowest empty": 1.12}, "ωB97M-V_dipole_D": 5.08, "ωB97M-V_SMD_solvation_energy_kJ_per_mol": -1017.7, "B3LYP-D4_zero_point_energy_kJ_per_mol": 65.9, "symmetry_number": 1, "searched": {"relaxations by the learned potential": 176, "constitutions ranked by DFT": 1, "forms that DFT began to relax": 3}, "its_clusters_with_outer_waters": [{"hydrogen_bonds_given_to_the_outer_waters": 1, "hydrogen_bonds_taken_from_them": 10, "ωB97M-V_charge_on_them_e": -0.66, "ωB97M-V_chemical_potential_less_that_with_no_outer_waters_kJ_per_mol": -61.8}, {"hydrogen_bonds_given_to_the_outer_waters": 1, "hydrogen_bonds_taken_from_them": 8, "ωB97M-V_charge_on_them_e": -0.56, "ωB97M-V_chemical_potential_less_that_with_no_outer_waters_kJ_per_mol": -60.8}, {"hydrogen_bonds_given_to_the_outer_waters": 1, "hydrogen_bonds_taken_from_them": 10, "ωB97M-V_charge_on_them_e": -0.68, "ωB97M-V_chemical_potential_less_that_with_no_outer_waters_kJ_per_mol": -68.3}]}, {"species": "[Sr(HPO₄)(H₂O)₇]", "spin": "singlet", "coordination_number": 8, "shape": "square antiprismatic", "bonds_to_the_centre": [{"donor": "phosphoryl O of HPO₄", "B3LYP-D4_lengths_Å": [2.575], "ωB97M-V_bond_orders": [0.05]}, {"donor": "H₂O", "B3LYP-D4_lengths_Å": [2.592, 2.599, 2.613, 2.662, 2.664, 2.686, 2.708], "ωB97M-V_bond_orders": [0.05, 0.05, 0.05, 0.05, 0.05, 0.04, 0.04]}], "ωB97M-V_charges_e": {"Sr": 1.79, "HPO₄": -1.67, "H₂O, on average": -0.02}, "the_ligands'_movable_protons_are_on": {"phosphoryl O": 1}, "most_positive_proton": {"on": "O", "ωB97M-V_charge_e": 0.425, "B3LYP-D4_bond_length_Å": 0.97}, "ωB97M-V_levels_eV": {"highest filled": -9.584, "lowest empty": 0.394}, "ωB97M-V_dipole_D": 27.15, "ωB97M-V_SMD_solvation_energy_kJ_per_mol": -311.8, "B3LYP-D4_zero_point_energy_kJ_per_mol": 508.7, "symmetry_number": 1, "searched": {"relaxations by the learned potential": 660, "constitutions ranked by DFT": 88, "forms that DFT began to relax": 18}, "other_forms": [{"form": "[Sr(HPO₄)(H₂O)₆]", "spin": "singlet", "shape": "dodecahedral", "donors": {"phosphoryl O of HPO₄": 2, "H₂O": 6}, "the_ligands'_movable_protons_are_on": {"phosphoryl O": 1}, "free_energy_above_it_with_no_outer_waters_kJ_per_mol": {"ωB97M-V": 3.3, "PBE0-D3(BJ)": 4.1, "r²SCAN-D4": 7.6, "LC-ωPBE-D3(BJ)": 1.6}}, {"form": "[Sr(HPO₄)(H₂O)₆]", "spin": "singlet", "shape": "pentagonal bipyramidal", "donors": {"phosphoryl O of HPO₄": 1, "H₂O": 6}, "the_ligands'_movable_protons_are_on": {"phosphoryl O": 1}, "free_energy_above_it_with_no_outer_waters_kJ_per_mol": {"ωB97M-V": 9.0, "PBE0-D3(BJ)": 5.4, "r²SCAN-D4": 12.4, "LC-ωPBE-D3(BJ)": 4.8}}], "B3LYP-D4_harmonic_wavenumbers_cm⁻¹": "31 32 53 59 64 75 76 79 83 91 97 106 110 120 128 132 134 139 161 166 173 179 192 194 199 199 218 223 227 236 241 286 295 314 328 334 348 358 365 378 392 451 478 485 505 523 534 671 756 772 813 871 964 1005 1046 1101 1575 1578 1579 1583 1602 1603 1606 3267 3305 3352 3506 3768 3769 3770 3770 3819 3820 3822 3822 3846 3847 3849", "B3LYP-D4_atoms_Å": "Sr 0.000 0.000 0.000; O -1.666 -1.695 0.989; P -2.158 -2.795 0.044; O -1.118 -3.882 -0.161; O -3.404 -3.564 0.771; O -2.689 -2.183 -1.259; O -2.477 0.522 -0.896; O 1.777 0.414 1.841; O -1.383 0.649 2.236; O -0.428 -1.121 -2.377; O 1.159 -2.394 0.141; O -0.073 2.570 -0.381; O 2.181 0.442 -1.369; H -4.168 -2.983 0.918; H -2.587 0.982 -1.741; H -2.745 -0.416 -1.074; H 1.669 1.057 2.559; H 2.734 0.339 1.708; H -2.080 1.319 2.174; H -1.824 -0.207 2.034; H 0.203 -1.792 -2.677; H -1.262 -1.617 -2.175; H 1.824 -2.628 -0.522; H 0.418 -3.046 0.016; H 0.710 3.139 -0.335; H -0.806 3.124 -0.071; H 2.850 1.091 -1.103; H 2.173 0.473 -2.338", "its_clusters_with_outer_waters": [{"hydrogen_bonds_given_to_the_outer_waters": 9, "hydrogen_bonds_taken_from_them": 9, "ωB97M-V_charge_on_them_e": -0.08, "B3LYP-D4_bonds_to_the_centre_Å": {"phosphoryl O of HPO₄": [2.488], "H₂O": [2.628, 2.662, 2.666, 2.668, 2.714, 2.715, 2.806]}, "ωB97M-V_chemical_potential_less_that_with_no_outer_waters_kJ_per_mol": -8.4}], "the_first_cluster's_B3LYP-D4_atoms_Å": "Sr 0.000 0.000 0.000; O -1.254 -1.386 1.642; P -1.787 -2.773 1.266; O -0.692 -3.836 1.356; O -2.900 -3.164 2.368; O -2.456 -2.747 -0.113; O -2.642 -0.073 -0.621; O 1.841 1.307 1.344; O -1.153 1.879 1.504; O -0.516 -1.881 -1.812; O 1.462 -2.274 0.750; O 0.129 1.988 -1.771; O 2.265 -0.260 -1.472; H -3.293 -2.362 2.819; H -2.964 0.214 -1.510; H -2.765 -1.053 -0.551; H 1.605 1.433 2.289; H 2.729 0.879 1.299; H -1.142 2.799 1.136; H -2.103 1.663 1.642; H 0.243 -2.487 -1.934; H -1.228 -2.385 -1.340; H 2.113 -2.200 1.463; H 0.764 -2.904 1.075; H 0.750 2.645 -1.368; H 0.523 1.738 -2.620; H 2.403 0.327 -2.230; H 2.330 -1.177 -1.823; O -1.026 -0.743 4.232; H -1.035 -1.015 3.275; H -0.547 0.110 4.227; O 2.037 -2.977 -1.785; H 1.983 -2.925 -0.799; H 2.574 -3.753 -2.000; O 0.406 1.664 3.699; H -0.251 1.860 2.981; H 0.435 2.454 4.258; O 4.074 -0.086 0.629; H 4.872 0.418 0.408; H 3.572 -0.164 -0.216; O -3.757 0.934 1.599; H -4.499 1.531 1.421; H -3.487 0.556 0.719; O -1.109 -0.405 -4.055; H -0.325 0.146 -4.205; H -0.884 -0.959 -3.268; O -3.300 0.976 -3.068; H -2.515 0.564 -3.503; H -3.003 1.874 -2.806; O -3.769 -0.951 3.644; H -2.882 -0.762 4.027; H -3.857 -0.283 2.925; O 1.615 3.594 -0.160; H 2.451 4.041 -0.359; H 1.831 2.851 0.456; O -1.029 4.377 0.389; H -0.078 4.282 0.164; H -1.502 4.183 -0.447; O -0.380 -5.504 -0.736; H 0.410 -6.023 -0.524; H -0.495 -4.891 0.040; O -2.179 3.398 -2.061; H -2.085 4.062 -2.760; H -1.321 2.904 -2.053"}], "run_times": ["a search by a learned potential (OrbMol-v2, with a cheap continuum), with single points by B3LYP-D4 in C-PCM water in PySCF, 3 runs (3 to 28 atoms): 18 to 213 s each on 8 vCPUs (AMD EPYC, Intel Xeon).", "relaxation of the likeliest forms by B3LYP-D4 in C-PCM water, in PySCF, 2 runs (25 to 28 atoms): 1,068 to 1,559 s each on 8 vCPUs (AMD EPYC, Intel Xeon).", "a search by a learned potential (OrbMol-v2, with a cheap continuum), with single points and forces by B3LYP-D4 in C-PCM water in PySCF (28 atoms): 364 s on 8 vCPUs (AMD EPYC).", "relaxation of the likeliest forms by B3LYP-D4 in C-PCM water, in PySCF, 2 runs (3 to 6 atoms): 17 to 89 s each on 4 vCPUs (AMD EPYC, Intel Xeon).", "vibrations by B3LYP-D4 in C-PCM water, in PySCF, 2 runs (3 to 6 atoms): 5 to 32 s each on 4 vCPUs (AMD EPYC).", "def2-TZVPD single points in PySCF, in four functionals in SMD water, and in ωB97M-V also in C-PCM and a vacuum, 13 runs (3 to 28 atoms): 11 to 1,025 s each on 4 vCPUs (AMD EPYC, Intel Xeon).", "vibrations by B3LYP-D4 in C-PCM water, in PySCF, 6 runs (22 to 28 atoms): 413 to 954 s each on 16 vCPUs (AMD EPYC, Intel Xeon).", "a search of outer waters by a learned potential (OrbMol-v2, with a cheap continuum), 8 runs (42 to 64 atoms): 477 to 1,968 s each on 32 vCPUs (AMD EPYC, Intel Xeon).", "relaxation with outer waters by B3LYP-D4 in C-PCM water, in PySCF, 7 runs (42 to 64 atoms): 444 to 979 s each on 16 vCPUs (AMD EPYC, Intel Xeon).", "def2-TZVPD single points in PySCF, in three functionals in SMD water, 3 runs (64 atoms): 872 to 1,110 s each on 32 vCPUs (AMD EPYC, Intel Xeon).", "def2-TZVPD single points in PySCF, in three functionals in SMD water, 5 runs (42 to 58 atoms): 458 to 1,082 s each on 16 vCPUs (AMD EPYC).", "vibrations with outer waters by B3LYP-D4 in C-PCM water, in PySCF, 13 runs (42 to 64 atoms): 1,220 to 3,579 s each on 32 vCPUs (AMD EPYC, Intel Xeon).", "a search by a learned potential (OrbMol-v2, with a cheap continuum), with single points by B3LYP-D4 in C-PCM water in PySCF (28 atoms): 484 s on 16 vCPUs (AMD EPYC).", "relaxation of the likeliest forms by B3LYP-D4 in C-PCM water, in PySCF, 2 runs (28 atoms): 1,087 to 1,258 s each on 16 vCPUs (AMD EPYC, Intel Xeon).", "a search by a learned potential (OrbMol-v2, with a cheap continuum), with single points and forces by B3LYP-D4 in C-PCM water in PySCF, 2 runs (28 atoms): 476 to 655 s each on 16 vCPUs (AMD EPYC, Intel Xeon).", "def2-TZVPD single points in PySCF, in four functionals in SMD water, and in ωB97M-V also in C-PCM and a vacuum, 2 runs (28 atoms): 782 to 795 s each on 8 vCPUs (AMD EPYC).", "relaxation with outer waters by B3LYP-D4 in C-PCM water, in PySCF (64 atoms): 995 s on 32 vCPUs (Intel Xeon)."]}